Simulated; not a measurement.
{"material": "amorphous SiO₂/largely crystalline HfO₂ with an oxide layer of 75% Ba and 25% Pb", "family": "dipole layers between amorphous silica and largely crystalline hafnia", "design": {"dopant": "Pb", "codopant": "Ba", "share": 75}, "added_cations_1e14_per_cm2": {"Ba": 5.44, "Pb": 1.81}, "method": "Learned potentials made this structure. NEP89 quenched the two films, and PET-MAD relaxed them, and then, with every mass set to 25 u, melted the middle of the stack at 5000 K, held it at 3200 K for 4.5 ps, cooled it to 1400 K in 9 ps and then to 100 K, and relaxed it. r²SCAN at 500 eV (PAW, Γ point, dipole correction) then relaxed it for up to 12 steps, towards 0.12 eV/Å. Atoms tagged 0 stayed where the potentials put them, and those tagged 2 moved as one body. The undoped stacks' and crystalline oxides' values were calculated beforehand in the DFT code, with the same PAW files. A threshold shift is the vacuum step of a blank, which is the same stack with a layer of HfO₂, less this stack's.", "check_against_measurements": "This method missed its check: for six elements, differences between mean shifts were 0.32 V off, where 0.25 was allowed and predicting no change gives 0.44. That supports a large change's direction, and not its size. The other quantities are unchecked. No measured shift was compared for Ba. No measured shift was compared for Pb.", "limits": "There is no silicon channel, gate metal or fixed charge, and the layer was put at the interface by hand. The potentials have no explicit long-range electrostatics. PET-MAD's energies favour large dipoles more than r²SCAN's do, so it probably exaggerates differences between layers. The slab's free faces can set its gap. The melt's height is fixed by an assumed volume for each oxide, which the added thickness mostly repeats.", "note": "This is one small glass. Its step scatters from glass to glass by 0.6 to 1.2 V, depending on the layer, so only the mean of many is a prediction. A state's shares are as the DFT code divides it among the atoms, and another division would give other shares.", "zero_of_the_shifts": "The blank only adds HfO₂ to HfO₂, which should shift nothing, yet its vacuum step lies 0.26 ± 0.05 V from that of the stack with no layer, for an unknown cause. So the zero of these shifts is unsure by about that much, and those from the blank were mostly more negative than the measured ones.", "threshold_shift_of_all_cells_V": {"mean": -1.368, "standard_error": 0.085, "cells": 128, "mean_from_the_stack_with_no_layer": -1.103}, "r2SCAN": {"vacuum_step_hafnia_less_silica_eV": 0.289, "slab_gap_eV": 3.441, "highest_filled_state_shares": {"O": 0.94, "Si": 0.0, "Hf": 0.04, "Ba": 0.02, "Pb": 0.0}, "lowest_empty_state_shares": {"O": 0.4, "Si": 0.0, "Hf": 0.06, "Ba": 0.03, "Pb": 0.5}, "threshold_shift_V": -1.782, "largest_force_left_eV_per_angstrom": 1.39, "dopants": {"Ba": {"effective_coordination_number": 5.85, "oxygen_bond_angstrom": 2.733, "share_of_its_oxygens_on_Si": 0.43, "share_of_its_oxygens_on_Hf": 0.6}, "Pb": {"effective_coordination_number": 2.53, "oxygen_bond_angstrom": 2.261, "share_of_its_oxygens_on_Si": 0.67, "share_of_its_oxygens_on_Hf": 0.0}}, "Si_O_Si_bridges": 43, "oxygens_on_one_Si": 10, "O_O_bonds": 0}, "HSE06_on_that_structure": {"vacuum_step_hafnia_less_silica_eV": 0.212, "slab_gap_eV": 4.404}, "structure_from_the_learned_potentials": {"cell_angstrom": [10.5, 10.5, 30.0], "elements": "O Si Si O O Si Si O O Si O O Si O O O O O Si O O O O O O O O O Si O O Si O O O Si Si O O O Si O O O Si O O Si O O Si Si Si O Si O O O O Si O O Si Si Si O Si Si O O O O Hf Hf O Hf Hf O O O Hf Hf O O O O O O O O O O Hf O O O Hf Hf Hf O O O O O O Hf O Hf O O O O O O O O O Hf Hf Hf O O O Hf O O O Hf O O Hf Hf Hf O O Hf O O Hf O O Hf O Hf Ba O Ba Pb O O O Ba Ba Ba O Pb Ba O O O", "tags": "1000101111101001001100001010101011101111000010000101110001101010001001101211121122121222121222211212211122211212112222212111111212112122221111221111111111111111", "positions_angstrom": [[10.217, 10.45, 10.268], [2.773, 7.508, 6.292], [5.548, 6.995, 7.096], [3.584, 1.217, 8.037], [2.753, 1.818, 10.461], [3.217, 6.475, 8.802], [10.476, 4.796, 10.715], [3.022, 3.289, 12.658], [4.079, 10.071, 10.178], [5.331, 9.392, 14.19], [7.676, 0.109, 10.064], [2.497, 7.604, 7.891], [9.427, 0.267, 14.301], [8.548, 8.969, 6.134], [0.393, 4.509, 6.87], [8.392, 8.63, 11.582], [6.854, 7.806, 7.608], [10.115, 5.268, 9.233], [3.953, 1.026, 9.613], [3.709, 9.156, 13.769], [9.142, 8.653, 8.704], [6.147, 5.694, 6.334], [2.276, 0.732, 5.904], [8.913, 0.657, 7.671], [1.245, 3.816, 10.766], [10.33, 0.14, 5.527], [9.471, 0.291, 12.597], [8.212, 4.478, 7.578], [8.869, 10.084, 11.204], [4.796, 1.503, 5.754], [8.185, 2.482, 9.583], [2.027, 4.667, 6.824], [2.882, 6.771, 10.357], [5.826, 0.244, 13.319], [5.264, 1.989, 9.951], [0.05, 9.358, 9.125], [5.364, 3.592, 9.75], [2.026, 7.355, 15.03], [5.866, 2.63, 14.486], [1.765, 8.225, 12.421], [6.69, 4.342, 7.035], [7.545, 0.778, 5.41], [4.416, 7.71, 6.14], [2.776, 3.269, 6.414], [6.759, 1.573, 13.692], [5.593, 3.934, 8.177], [2.401, 5.958, 5.856], [9.656, 5.201, 7.686], [9.346, 6.672, 7.075], [8.018, 1.055, 14.589], [8.824, 0.057, 6.139], [2.776, 3.34, 11.085], [1.516, 7.336, 11.086], [0.852, 8.23, 9.947], [1.202, 10.078, 6.232], [2.55, 5.073, 8.312], [4.798, 6.534, 8.456], [0.476, 6.125, 11.543], [3.968, 4.192, 10.33], [6.364, 1.635, 6.168], [6.59, 4.171, 10.663], [6.475, 1.238, 7.75], [7.853, 3.185, 11.04], [3.366, 1.736, 6.521], [7.773, 1.135, 8.733], [0.888, 9.844, 7.822], [2.814, 7.732, 13.711], [8.456, 7.984, 7.4], [6.737, 3.186, 5.922], [3.508, 6.465, 13.026], [7.386, 2.244, 12.272], [1.851, 8.677, 5.638], [4.577, 8.522, 20.465], [4.6, 2.257, 24.164], [7.658, 8.039, 16.356], [1.006, 8.624, 20.469], [1.281, 3.911, 20.436], [2.849, 1.108, 24.588], [9.514, 9.292, 14.939], [0.978, 5.006, 18.833], [2.847, 10.174, 23.06], [6.352, 10.173, 23.058], [5.13, 1.937, 19.596], [4.6, 3.51, 22.582], [2.814, 10.127, 20.805], [6.352, 8.8, 24.529], [9.85, 8.799, 24.54], [8.111, 8.762, 22.577], [7.875, 9.644, 18.471], [2.848, 6.361, 24.589], [0.899, 3.622, 16.263], [4.6, 0.785, 22.773], [9.847, 4.919, 23.064], [8.099, 6.038, 22.769], [6.351, 1.108, 24.587], [4.821, 4.651, 18.669], [9.802, 6.134, 19.32], [4.599, 7.507, 24.16], [6.243, 8.884, 17.405], [1.092, 8.761, 22.577], [8.102, 3.512, 22.58], [9.797, 9.96, 20.858], [6.427, 9.891, 20.968], [4.677, 9.682, 18.783], [1.099, 0.788, 22.771], [2.846, 4.92, 23.067], [4.598, 6.035, 22.774], [0.607, 1.6, 16.826], [6.272, 4.583, 20.842], [6.351, 3.549, 24.535], [9.922, 6.427, 17.126], [8.102, 0.788, 22.768], [0.231, 1.157, 14.759], [2.807, 7.646, 20.115], [1.098, 3.51, 22.584], [2.845, 8.8, 24.528], [6.35, 6.36, 24.587], [8.102, 2.255, 24.162], [6.35, 4.921, 23.064], [3.498, 0.822, 19.255], [4.601, 8.76, 22.577], [6.136, 7.303, 20.593], [2.456, 1.243, 17.617], [9.619, 4.437, 16.808], [8.181, 4.797, 18.541], [0.341, 8.081, 18.676], [9.901, 4.592, 20.862], [8.101, 7.507, 24.16], [6.098, 8.132, 13.583], [9.845, 3.547, 24.538], [9.415, 8.64, 17.205], [6.485, 5.864, 19.167], [1.096, 7.508, 24.161], [5.414, 7.186, 17.982], [9.846, 6.356, 24.589], [9.85, 10.169, 23.062], [9.849, 1.104, 24.589], [1.097, 6.036, 22.773], [4.509, 3.662, 20.378], [8.116, 7.265, 19.092], [9.998, 7.34, 20.93], [8.078, 8.798, 20.458], [2.849, 3.55, 24.54], [1.099, 2.254, 24.166], [2.788, 6.445, 17.497], [10.368, 10.338, 17.272], [1.353, 4.764, 14.157], [4.954, 4.795, 13.567], [3.85, 4.583, 15.456], [5.384, 9.679, 15.775], [2.893, 4.886, 20.973], [8.439, 7.127, 14.033], [8.07, 2.37, 19.999], [1.892, 0.421, 12.597], [9.172, 4.099, 11.411], [4.699, 2.929, 16.517], [5.84, 8.464, 10.982], [2.606, 2.453, 20.127], [9.069, 4.72, 15.017], [9.681, 2.539, 17.858]]}, "structure_after_r2SCAN": {"cell_angstrom": [10.5, 10.5, 30.0], "elements": "O Si Si O O Si Si O O Si O O Si O O O O O Si O O O O O O O O O Si O O Si O O O Si Si O O O Si O O O Si O O Si O O Si Si Si O Si O O O O Si O O Si Si Si O Si Si O O O O Hf Hf O Hf Hf O O O Hf Hf O O O O O O O O O O Hf O O O Hf Hf Hf O O O O O O Hf O Hf O O O O O O O O O Hf Hf Hf O O O Hf O O O Hf O O Hf Hf Hf O O Hf O O Hf O O Hf O Hf Ba O Ba Pb O O O Ba Ba Ba O Pb Ba O O O", "tags": "1000101111101001001100001010101011101111000010000101110001101010001001101211121122121222121222211212211122211212112222212111111212112122221111221111111111111111", "positions_angstrom": [[10.228, 10.439, 10.275], [2.773, 7.508, 6.292], [5.548, 6.995, 7.096], [3.584, 1.217, 8.037], [2.801, 1.79, 10.477], [3.217, 6.475, 8.802], [10.521, 4.8, 10.695], [2.968, 3.339, 12.629], [4.174, 10.029, 10.051], [5.228, 9.702, 13.995], [7.678, 0.14, 10.058], [2.497, 7.604, 7.891], [9.349, 0.602, 14.227], [8.548, 8.969, 6.134], [0.393, 4.509, 6.87], [8.388, 8.698, 11.614], [6.854, 7.806, 7.608], [10.115, 5.268, 9.233], [3.996, 1.017, 9.604], [3.638, 9.425, 13.512], [9.142, 8.653, 8.704], [6.147, 5.694, 6.334], [2.276, 0.732, 5.904], [8.913, 0.657, 7.671], [1.261, 3.789, 10.666], [10.33, 0.14, 5.527], [9.4, 0.47, 12.531], [8.212, 4.478, 7.578], [8.855, 10.143, 11.198], [4.796, 1.503, 5.754], [8.217, 2.504, 9.526], [2.027, 4.667, 6.824], [2.891, 6.784, 10.341], [5.794, 0.438, 13.037], [5.295, 1.999, 9.944], [0.05, 9.358, 9.125], [5.378, 3.598, 9.744], [2.11, 7.585, 14.849], [5.714, 2.825, 14.218], [1.723, 8.349, 12.292], [6.69, 4.342, 7.035], [7.545, 0.778, 5.41], [4.416, 7.71, 6.14], [2.776, 3.269, 6.414], [6.666, 1.751, 13.523], [5.593, 3.934, 8.177], [2.401, 5.958, 5.856], [9.656, 5.201, 7.686], [9.346, 6.672, 7.075], [7.869, 1.234, 14.506], [8.824, 0.057, 6.139], [2.786, 3.33, 11.058], [1.524, 7.372, 11.03], [0.83, 8.17, 9.853], [1.202, 10.078, 6.232], [2.55, 5.073, 8.312], [4.798, 6.534, 8.456], [0.536, 6.13, 11.511], [3.984, 4.191, 10.32], [6.364, 1.635, 6.168], [6.629, 4.243, 10.569], [6.475, 1.238, 7.75], [7.892, 3.263, 10.95], [3.366, 1.736, 6.521], [7.773, 1.135, 8.733], [0.888, 9.844, 7.822], [2.86, 7.956, 13.51], [8.456, 7.984, 7.4], [6.737, 3.186, 5.922], [3.642, 6.736, 12.843], [7.392, 2.352, 12.16], [1.851, 8.677, 5.638], [4.264, 9.172, 20.127], [4.193, 2.974, 23.74], [7.397, 8.788, 16.022], [0.637, 9.411, 20.071], [0.785, 4.415, 19.926], [2.442, 1.826, 24.164], [9.55, 9.635, 14.863], [0.574, 5.685, 18.413], [2.44, 10.891, 22.637], [5.945, 10.89, 22.635], [4.843, 2.596, 19.333], [4.192, 4.227, 22.158], [2.397, 10.832, 20.391], [5.944, 9.517, 24.105], [9.443, 9.516, 24.116], [7.703, 9.479, 22.153], [7.522, 10.358, 18.196], [2.44, 7.078, 24.165], [0.463, 4.075, 15.924], [4.192, 1.502, 22.349], [9.44, 5.636, 22.641], [7.692, 6.755, 22.345], [5.943, 1.825, 24.163], [4.518, 5.245, 18.264], [9.472, 6.843, 19.018], [4.192, 8.224, 23.737], [5.966, 9.481, 17.144], [0.684, 9.478, 22.153], [7.695, 4.229, 22.156], [9.431, 10.726, 20.444], [6.026, 10.583, 20.572], [4.362, 10.286, 18.416], [0.691, 1.506, 22.348], [2.439, 5.638, 22.643], [4.191, 6.752, 22.35], [0.461, 2.182, 16.757], [5.843, 5.317, 20.467], [5.944, 4.266, 24.111], [9.535, 6.999, 16.646], [7.694, 1.505, 22.345], [0.085, 1.569, 14.644], [2.46, 8.356, 19.822], [0.691, 4.227, 22.161], [2.438, 9.518, 24.105], [5.942, 7.077, 24.164], [7.694, 2.972, 23.738], [5.942, 5.639, 22.64], [3.26, 1.464, 18.922], [4.193, 9.477, 22.153], [5.866, 8.006, 20.137], [2.391, 1.841, 17.157], [9.307, 4.98, 16.712], [7.863, 5.366, 18.233], [0.103, 8.59, 18.312], [9.555, 5.391, 20.501], [7.694, 8.224, 23.736], [5.983, 8.372, 13.57], [9.438, 4.264, 24.115], [9.156, 9.228, 16.901], [6.169, 6.453, 18.772], [0.689, 8.225, 23.738], [5.13, 7.74, 17.554], [9.439, 7.073, 24.165], [9.442, 10.886, 22.638], [9.442, 1.821, 24.166], [0.69, 6.753, 22.349], [4.09, 4.344, 19.999], [7.797, 7.928, 18.583], [9.512, 8.169, 20.522], [7.707, 9.429, 20.06], [2.442, 4.267, 24.116], [0.691, 2.972, 23.743], [2.525, 7.061, 17.372], [10.059, 10.98, 17.142], [1.515, 5.051, 14.015], [5.078, 5.018, 13.463], [3.83, 4.781, 15.207], [5.105, 10.256, 15.498], [2.394, 5.461, 20.505], [8.301, 7.355, 14.107], [7.688, 2.736, 19.755], [1.754, 0.65, 12.727], [9.21, 4.131, 11.384], [4.775, 3.257, 16.351], [5.818, 8.449, 11.001], [2.281, 3.083, 19.636], [8.238, 4.922, 15.11], [9.957, 3.23, 18.27]]}, "run_times": ["melt and quench of 2 cells with the learned potential PET-MAD, 64 runs (160 atoms): 2,989 to 5,808 s each on 4 vCPUs (AMD EPYC, Intel Xeon).", "r²SCAN relaxation, 128 runs (160 atoms): 133 to 1,210 s each on 16 vCPUs (AMD EPYC, Intel Xeon).", "HSE06 single point, 4 runs (160 atoms): 426 to 1,100 s each on 16 vCPUs (AMD EPYC, Intel Xeon)."]}